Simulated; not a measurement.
{"subject": "A step of wet etching: the Si–Ge bond of Si(GeH₃)(OH)₂–GeH₃, attacked in water by HF, with 3 further water molecules", "context": "The cluster is a free molecule that stands for one site of SiGe, with no lattice to hold it. The etchant is met in dilute HF. Clusters and etchants are crossed systematically, so this needn't be a workable etch, and one step's rate isn't a film's etch rate.", "cluster_smiles": "O[Si:1](O)([GeH3])[GeH3:2]", "etchant_smiles": "[FH:3]", "numbered_atoms": "1 is the centre, 2 leaves it, and 3 or an atom like it attacks. Protons on N, O, S and halogens are free to move, so the names are of the starting forms.", "total_charge": 0, "method": {"search": "A learned potential (OrbMol-v2), with a correction for the solvent that we fitted to DFT, searched at random for the complexes, intermediates and saddles, with protons passing directly or by way of the other molecules. It kept only paths on which the named etchant breaks the named bond, though a water may bind the centre too, and which leave the cluster's other bonds whole. So an attack by another of the molecules, on another bond or on a capping group may be faster. Most of that search ran on a quicker network that we taught to copy the potential, which then refined the lowest. All structures are closed shells, so no path by way of radicals, or of the solid's own electrons and holes, was searched.", "structures_and_vibrations": "B3LYP-D4 in PySCF, in a C-PCM continuum of water with SMD's radii (but at least 2 Å for metals), then converged the lowest candidates, followed each saddle downhill to both its ends by relaxations in short steps, and gave the vibrations, by differences of its forces. Its basis is def2-SVP on H to F, and def2-TZVP on heavier atoms without the main groups' f functions, with diffuse functions on N, chalcogens and halogens. Every structure, vibration and energy here is from DFT or beyond. ", "energies": "Final energies are single points by PySCF, in the def2-TZVPD basis with density fitting, in SMD's continuum of water at 25 °C, with SMD18's radii for Br and I and at least 2 Å for each metal. Elements past Kr have def2's scalar-relativistic core potentials, and there is no other relativity, no spin–orbit coupling and no counterpoise correction. The second continuum is C-PCM, with 1.2 times the van der Waals radii (1.32 Å for H, and at least 2.4 Å for metals) and no surface tensions. The values in a vacuum are on the same structures. There most ions with two or more negative charges don't bind their last electrons, which only the basis holds in. CCSD(T) is a composite estimate of its basis limit in a vacuum, with ωB97M-V's solvation energy added: Hartree–Fock in quadruple zeta, MP2's correlation extrapolated from triple and quadruple zeta (both by PySCF), and Psi4's DLPNO-CCSD(T) less its local MP2 in triple zeta, with its normal cut-offs, but for a tight one on pairs and looser ones on triples. The bases are jun-cc-pV(n+d)Z for H, B to F and Al to Cl, cc-pwCVnZ for the d block, and aug-cc-pwCVnZ less its highest diffuse shell for the heavier p block, with core potentials from Cu on. The d block's outer cores and the heavier p block's d shells are correlated, and other cores are frozen. On 14 small reactions of ours, the local approximation was 0.014 eV (0.6% of their mean size) from canonical CCSD(T) on average, and at most 0.04 eV (3%), and bound every complex a little too weakly.", "charges_and_bond_orders": "Charges, Wiberg's bond orders (both in intrinsic atomic orbitals) and frontier levels are ωB97M-V's in SMD. Atoms are numbered by their lines in that point's own structure, and angles are in degrees.", "free_energies": "A free energy adds to each method's energy the zero-point and thermal terms of a rigid rotor and harmonic oscillator, with Grimme's free-rotor entropy for soft modes, at 1 mol/L. Each state is the lowest arrangement that was found for it, with no symmetry number or entropy of conformers, so values are for one bond. Changes of conformer and of hydrogen bonds, the moves of protons away from an intermediate's centre or within the reactants' and products' complexes, and a metal's uptake of water are all taken to be fast.", "barriers_and_rates": "The barrier is the largest rise in free energy along the path, from the separate reactants, their complex, or any intermediate that is reached before that rise's top. B3LYP-D4, with estimated thermal terms, judges which minima off the path are so reached. But where such a minimum seemed deep enough to raise the barrier, and its way in lay within about 30 kJ/mol of that top, ωB97M-V at 25 °C settles it for all methods. Every method's barrier is along the path that is lowest by ωB97M-V, which needn't be its own lowest. Rates are Eyring's, with no tunnelling or recrossing. The continuum is that of pure water at 25 °C at every temperature, which is a rough stand-in for a hot or concentrated bath, and its own entropy is counted in the energy. Bringing molecules together costs a gas's entropy here, so a barrier from the separate reactants probably grows too fast with temperature, by roughly 15 kJ/mol in 100 K, and these rates give no reliable activation energy."}, "known_errors": "These calculations missed their check against measurements, in every method. On 31 measured rates of molecules in water, ωB97M-V's barriers are 13 kJ/mol (17%) off on average, which is over a hundredfold in rate. It orders 49 of 53 clearly different pairs of molecules' rates rightly, but its differences are about as far off as the measured ones are large. Against 19 etch rates of Si, Ge and their compounds, each taken as one site's barrier, it's 27 kJ/mol (30%) off, and orders only 16 of 21 clear pairs rightly, so it doesn't predict selectivities. Its 22 activation energies are 30 kJ/mol (51%) too low on average. No molecule tested an oxidation, fluoride's attack on Si, or any bond of Si or Ge but Si–O, and nothing tested HfO₂, ZrO₂, a low-k film or any III–V compound but AlN. For bonds of Ge, ωB97M-V rightly makes SiGe slower than Si in TMAH, but with a barrier 40 kJ/mol (46%) too high. That of Ge in H₂O₂ is 57 (83%) too high, which wrongly makes it slower than Si there, though it really etches far faster. In our own tests, three new searches in place of the one, with an earlier and less thorough way of following them up, moved 102 barriers by 4 kJ/mol (6%) on average, 13 of them by over 10, and by at most 26. Converging and vibrating the structures again in a triple-zeta basis on every atom moved 21 smaller cases' barriers by 1.2 kJ/mol (1.4%) on average, and by at most 4. The forces leave out the grid's response. Adding it, on a finer grid, moved 34 structures' free energies by 0.3 kJ/mol on average (0.4% of a typical barrier), and by at most 3.", "separate_reactants": {"about": "The zero of every level is the cluster alone at 1 mol/L, and the etchant together with its waters at 1 mol/L, each in the continuum.", "cluster": {"centre": "Si2", "centre's_charge": 1.14, "centre's_neighbours": [{"atoms": "Si2–Ge5", "group": "GeH₃, which leaves", "length_ang": 2.399, "bond_order": 0.91, "charge": 0.15}, {"atoms": "Si2–O1", "group": "OH", "length_ang": 1.664, "bond_order": 0.75, "charge": -0.91, "hydrogen_bonds_accepted": 0, "angle_from_the_leaving_atom": 110}, {"atoms": "Si2–O3", "group": "OH", "length_ang": 1.664, "bond_order": 0.75, "charge": -0.91, "hydrogen_bonds_accepted": 0, "angle_from_the_leaving_atom": 110}, {"atoms": "Si2–Ge4", "group": "GeH₃", "length_ang": 2.386, "bond_order": 0.94, "charge": 0.19, "angle_from_the_leaving_atom": 115}], "highest_filled_eV": -9.09, "lowest_empty_eV": 0.843}, "etchant_with_its_waters": {"molecules": "HF + 3 H₂O", "highest_filled_eV": -11.694}}, "mechanism": "associative: the centre takes a new group, and the bond breaks afterwards", "lowest_path_found": [{"point": "the reactants' complex", "molecules": "Ge₂SiH₈O₂ + HF + 3 H₂O", "free_energy_at_25_C_kJ_per_mol": {"ωB97M-V": 23.0, "PBE0-D3(BJ)": 16.3, "r²SCAN-D4": 15.3, "LC-ωPBE-D3(BJ)": 22.7, "CCSD(T)": 25.0, "ωB97M-V in C-PCM": 23.5}, "energy_without_thermal_terms_by_ωB97M-V_kJ_per_mol": -32.6, "centre": "Si2", "centre's_charge": 1.14, "centre's_neighbours": [{"atoms": "Si2–Ge5", "group": "GeH₃, which leaves", "length_ang": 2.393, "bond_order": 0.93, "charge": 0.18}, {"atoms": "Si2–O1", "group": "OH", "length_ang": 1.652, "bond_order": 0.79, "charge": -0.89, "hydrogen_bonds_accepted": 1, "angle_from_the_leaving_atom": 107}, {"atoms": "Si2–O3", "group": "OH", "length_ang": 1.678, "bond_order": 0.69, "charge": -0.88, "hydrogen_bonds_accepted": 1, "angle_from_the_leaving_atom": 110}, {"atoms": "Si2–Ge4", "group": "GeH₃", "length_ang": 2.401, "bond_order": 0.91, "charge": 0.16, "angle_from_the_leaving_atom": 115}]}, {"point": "saddle 1", "what": "Between the two ends of its descents, Si2–F6 forms, H19 moves from O7 to O9 and H20 moves from F6 to O7.", "unstable_mode_per_cm": "503i", "that_mode_mostly_changes": ["O9–H19", "O7–H19"], "free_energy_at_25_C_kJ_per_mol": {"ωB97M-V": 53.7, "PBE0-D3(BJ)": 54.4, "r²SCAN-D4": 45.7, "LC-ωPBE-D3(BJ)": 55.5, "CCSD(T)": 69.4, "ωB97M-V in C-PCM": 61.8}, "energy_without_thermal_terms_by_ωB97M-V_kJ_per_mol": -2.7, "centre": "Si2", "centre's_charge": 1.19, "centre's_neighbours": [{"atoms": "Si2–Ge5", "group": "GeH₃, which leaves", "length_ang": 2.396, "bond_order": 0.9, "charge": 0.15}, {"atoms": "Si2–O1", "group": "OH", "length_ang": 1.727, "bond_order": 0.63, "charge": -0.95, "hydrogen_bonds_accepted": 0, "angle_from_the_leaving_atom": 94}, {"atoms": "Si2–O3", "group": "OH", "length_ang": 1.702, "bond_order": 0.67, "charge": -0.87, "hydrogen_bonds_accepted": 1, "angle_from_the_leaving_atom": 120}, {"atoms": "Si2–Ge4", "group": "GeH₃", "length_ang": 2.398, "bond_order": 0.9, "charge": 0.15, "angle_from_the_leaving_atom": 121}, {"atoms": "Si2–F6", "group": "F", "length_ang": 1.996, "bond_order": 0.28, "charge": -0.64, "hydrogen_bonds_accepted": 1, "angle_from_the_leaving_atom": 83}], "other_changing_bonds": [{"atoms": "F6–H20", "length_ang": 1.494, "bond_order": 0.17}, {"atoms": "O7–H19", "length_ang": 1.197, "bond_order": 0.43}, {"atoms": "O9–H19", "length_ang": 1.22, "bond_order": 0.41}]}, {"point": "intermediate 1", "what": "an adduct", "molecules": "Ge₂SiH₈O₂F⁻ + H₃O⁺ + 2 H₂O", "free_energy_at_25_C_kJ_per_mol": {"ωB97M-V": 45.9, "PBE0-D3(BJ)": 46.4, "r²SCAN-D4": 40.5, "LC-ωPBE-D3(BJ)": 49.7, "CCSD(T)": 57.1, "ωB97M-V in C-PCM": 52.4}, "energy_without_thermal_terms_by_ωB97M-V_kJ_per_mol": -18.8, "centre": "Si2", "centre's_charge": 1.23, "centre's_neighbours": [{"atoms": "Si2–Ge5", "group": "GeH₃, which leaves", "length_ang": 2.408, "bond_order": 0.89, "charge": 0.13}, {"atoms": "Si2–O1", "group": "OH", "length_ang": 1.725, "bond_order": 0.64, "charge": -0.85, "hydrogen_bonds_accepted": 1, "angle_from_the_leaving_atom": 118}, {"atoms": "Si2–O3", "group": "OH", "length_ang": 1.78, "bond_order": 0.55, "charge": -0.9, "hydrogen_bonds_accepted": 1, "angle_from_the_leaving_atom": 95}, {"atoms": "Si2–Ge4", "group": "GeH₃", "length_ang": 2.405, "bond_order": 0.88, "charge": 0.14, "angle_from_the_leaving_atom": 124}, {"atoms": "Si2–F6", "group": "F", "length_ang": 1.79, "bond_order": 0.42, "charge": -0.67, "hydrogen_bonds_accepted": 0, "angle_from_the_leaving_atom": 87}], "imaginary_modes_counted_as_real_per_cm": ["31i"]}, {"point": "saddle 2", "what": "Between the two ends of its descents, Si2–Ge5 breaks.", "unstable_mode_per_cm": "7i", "that_mode_mostly_changes": ["Si2–Ge5"], "free_energy_at_25_C_kJ_per_mol": {"ωB97M-V": 52.2, "PBE0-D3(BJ)": 55.0, "r²SCAN-D4": 46.5, "LC-ωPBE-D3(BJ)": 71.9, "CCSD(T)": 62.8, "ωB97M-V in C-PCM": 56.9}, "energy_without_thermal_terms_by_ωB97M-V_kJ_per_mol": -2.0, "centre": "Si2", "centre's_charge": 1.53, "centre's_neighbours": [{"atoms": "Si2–Ge5", "group": "GeH₃, which leaves", "length_ang": 3.274, "bond_order": 0.21, "charge": -0.36}, {"atoms": "Si2–O1", "group": "OH", "length_ang": 1.662, "bond_order": 0.71, "charge": -0.86, "hydrogen_bonds_accepted": 1, "angle_from_the_leaving_atom": 81}, {"atoms": "Si2–O3", "group": "OH", "length_ang": 1.662, "bond_order": 0.71, "charge": -0.86, "hydrogen_bonds_accepted": 1, "angle_from_the_leaving_atom": 81}, {"atoms": "Si2–Ge4", "group": "GeH₃", "length_ang": 2.374, "bond_order": 0.92, "charge": 0.17, "angle_from_the_leaving_atom": 80}, {"atoms": "Si2–F6", "group": "F", "length_ang": 1.643, "bond_order": 0.57, "charge": -0.61, "hydrogen_bonds_accepted": 0, "angle_from_the_leaving_atom": 176}]}, {"point": "intermediate 2", "what": "an intermediate with the bond broken and a new group on the centre", "molecules": "GeSiH₅O₂F + GeH₃⁻ + H₃O⁺ + 2 H₂O", "free_energy_at_25_C_kJ_per_mol": {"ωB97M-V": 36.5, "PBE0-D3(BJ)": 39.2, "r²SCAN-D4": 28.5, "LC-ωPBE-D3(BJ)": 56.9, "CCSD(T)": 43.6, "ωB97M-V in C-PCM": 41.3}, "energy_without_thermal_terms_by_ωB97M-V_kJ_per_mol": -17.4, "centre": "Si2", "centre's_charge": 1.61, "centre's_neighbours": [{"atoms": "Si2–Ge5", "group": "GeH₃, which leaves", "length_ang": 4.421, "bond_order": 0, "charge": -0.29}, {"atoms": "Si2–O1", "group": "OH", "length_ang": 1.622, "bond_order": 0.82, "charge": -0.92, "hydrogen_bonds_accepted": 0, "angle_from_the_leaving_atom": 69}, {"atoms": "Si2–O3", "group": "OH", "length_ang": 1.649, "bond_order": 0.73, "charge": -0.88, "hydrogen_bonds_accepted": 1, "angle_from_the_leaving_atom": 50}, {"atoms": "Si2–Ge4", "group": "GeH₃", "length_ang": 2.375, "bond_order": 0.92, "charge": 0.17, "angle_from_the_leaving_atom": 110}, {"atoms": "Si2–F6", "group": "F", "length_ang": 1.625, "bond_order": 0.61, "charge": -0.59, "hydrogen_bonds_accepted": 0, "angle_from_the_leaving_atom": 138}]}, {"point": "saddle 3", "what": "Between the two ends of its descents, H24 moves from O9 to Ge5.", "unstable_mode_per_cm": "469i", "that_mode_mostly_changes": ["Ge5–H24", "O9–H24"], "free_energy_at_25_C_kJ_per_mol": {"ωB97M-V": 33.0, "PBE0-D3(BJ)": 35.1, "r²SCAN-D4": 22.9, "LC-ωPBE-D3(BJ)": 51.4, "CCSD(T)": 40.0, "ωB97M-V in C-PCM": 35.8}, "energy_without_thermal_terms_by_ωB97M-V_kJ_per_mol": -16.6, "note": "By ωB97M-V, with the thermal terms, it lies under a neighbouring minimum, and so is no barrier from that side.", "centre": "Si2", "centre's_charge": 1.61, "centre's_neighbours": [{"atoms": "Si2–Ge5", "group": "GeH₃, which leaves", "length_ang": 4.41, "bond_order": 0, "charge": -0.21}, {"atoms": "Si2–O1", "group": "OH", "length_ang": 1.622, "bond_order": 0.82, "charge": -0.92, "hydrogen_bonds_accepted": 0, "angle_from_the_leaving_atom": 68}, {"atoms": "Si2–O3", "group": "OH", "length_ang": 1.65, "bond_order": 0.73, "charge": -0.88, "hydrogen_bonds_accepted": 1, "angle_from_the_leaving_atom": 51}, {"atoms": "Si2–Ge4", "group": "GeH₃", "length_ang": 2.375, "bond_order": 0.92, "charge": 0.17, "angle_from_the_leaving_atom": 109}, {"atoms": "Si2–F6", "group": "F", "length_ang": 1.625, "bond_order": 0.61, "charge": -0.59, "hydrogen_bonds_accepted": 0, "angle_from_the_leaving_atom": 139}], "other_changing_bonds": [{"atoms": "Ge5–H24", "length_ang": 1.971, "bond_order": 0.41}, {"atoms": "O9–H24", "length_ang": 1.141, "bond_order": 0.49}]}, {"point": "the products' complex", "molecules": "GeSiH₅O₂F + GeH₄ + 3 H₂O", "free_energy_at_25_C_kJ_per_mol": {"ωB97M-V": -99.4, "PBE0-D3(BJ)": -81.9, "r²SCAN-D4": -94.3, "LC-ωPBE-D3(BJ)": -90.2, "CCSD(T)": -95.8, "ωB97M-V in C-PCM": -95.5}, "energy_without_thermal_terms_by_ωB97M-V_kJ_per_mol": -147.7, "centre": "Si2", "centre's_charge": 1.63, "centre's_neighbours": [{"atoms": "Si2–Ge5", "group": "GeH₄, which leaves", "length_ang": 4.318, "bond_order": 0, "charge": 0.39}, {"atoms": "Si2–O1", "group": "OH", "length_ang": 1.634, "bond_order": 0.76, "charge": -0.9, "hydrogen_bonds_accepted": 1}, {"atoms": "Si2–O3", "group": "OH", "length_ang": 1.623, "bond_order": 0.8, "charge": -0.94, "hydrogen_bonds_accepted": 0}, {"atoms": "Si2–Ge4", "group": "GeH₃", "length_ang": 2.383, "bond_order": 0.9, "charge": 0.13}, {"atoms": "Si2–F6", "group": "F", "length_ang": 1.63, "bond_order": 0.6, "charge": -0.6, "hydrogen_bonds_accepted": 0}]}], "barrier": {"at_25_C_kJ_per_mol": {"ωB97M-V": 53.7, "PBE0-D3(BJ)": 55.0, "r²SCAN-D4": 46.5, "LC-ωPBE-D3(BJ)": 71.9, "CCSD(T)": 69.4, "ωB97M-V in C-PCM": 61.8}, "range_over_the_methods_kJ_per_mol": 25.4, "that_range_as_percent_of_ωB97M-V's_barrier": 47, "by_ωB97M-V_it_runs": "from the separate reactants to saddle 1", "its_parts_by_ωB97M-V_kJ_per_mol": {"energy_in_a_vacuum": 23.4, "the_continuum": -26.1, "zero_point_energy": 2.6, "thermal_enthalpy": -1.7, "minus_T_times_entropy": 55.4}, "the_same_rise_by_the_structures'_B3LYP-D4_kJ_per_mol": 60.6}, "rates": [{"celsius": 25, "barrier_by_ωB97M-V_kJ_per_mol": 53.7, "log10_of_the_rate_per_second_with_1_mol_per_L_of_etchant": {"ωB97M-V": 3.4, "PBE0-D3(BJ)": 3.2, "r²SCAN-D4": 4.7, "LC-ωPBE-D3(BJ)": 0.2, "CCSD(T)": 0.6, "ωB97M-V in C-PCM": 2.0}, "log10_of_the_dilute_rate_constant_from_the_separate_reactants_by_ωB97M-V_L_per_mol_s": 3.4}, {"celsius": 80, "barrier_by_ωB97M-V_kJ_per_mol": 64.6, "log10_of_the_rate_per_second_with_1_mol_per_L_of_etchant": {"ωB97M-V": 3.3, "PBE0-D3(BJ)": 3.2, "r²SCAN-D4": 4.5, "LC-ωPBE-D3(BJ)": 0.7, "CCSD(T)": 1.0, "ωB97M-V in C-PCM": 2.1}}], "net_reaction": {"about": "That bond's reaction with the neutral reagent, between separate molecules in the continuum with no explicit water, each at 1 mol/L but for water, which is pure. Against eight measured equilibria, ωB97M-V's net reactions are 28 kJ/mol (109%) too favourable for the four in which HF replaces a borate's OH, and 6 (47%) off on average for the rest. Against the NBS tables (Wagman et al., J. Phys. Chem. Ref. Data 11, Suppl. 2, 1982), ωB97M-V in SMD hydrates a lone HF 14 kJ/mol (43%) too weakly, and a water 4 kJ/mol (16%) too strongly, which by itself makes the side with HF too high.", "smiles": "F + O[Si](O)([GeH3])[GeH3] >> O[Si](O)(F)[GeH3] + [GeH4]", "free_energy_at_25_C_kJ_per_mol": {"ωB97M-V": -146.1, "PBE0-D3(BJ)": -128.3, "r²SCAN-D4": -145.7, "LC-ωPBE-D3(BJ)": -135.7, "CCSD(T)": -141.7, "ωB97M-V in C-PCM": -146.4}, "energy_without_thermal_terms_by_ωB97M-V_kJ_per_mol": -138.9}, "other_saddles_or_held_points": {"about": "These are the structures' own B3LYP-D4 energies, with no thermal terms, above the reactants' complex. None is on the paths above.", "list": [{"between": ["intermediate 1", "a side reaction's product"], "is_a_saddle": true, "energy_kJ_per_mol": 38.2, "changing_bonds_ang": ["O–H 1.49", "O–H 1.05", "O–H 1.17", "O–H 1.26"]}, {"between": ["intermediate 2", "an adduct"], "is_a_saddle": true, "energy_kJ_per_mol": 67.3, "changing_bonds_ang": ["Si–Ge 3.10", "O–H 1.44", "O–H 1.05"]}, {"between": ["the reactants' complex", "an adduct"], "is_a_saddle": true, "energy_kJ_per_mol": 72.0, "changing_bonds_ang": ["O–H 1.47", "Si–F 2.53", "F–H 1.65", "O–H 1.06", "O–H 1.05", "O–H 1.45"]}]}, "starts_in_the_search": 8947, "doubts": ["Some of these results are doubtful; see the notes after them."], "series": ["Si–GeH₃, with OH or GeH₃ on the centre, in which what changes is the number of GeH₃ groups on the centre", "Si(GeH₃)–GeH₃, with H or OH on the centre, in which what changes is the number of OH groups on the centre", "Si(GeH₃)–GeH₃, with OH or F on the centre, in which what changes is the number of F groups on the centre", "M(OH)₂ with two M′H₃ groups, one of which leaves, in which what changes is the elements M and M′", "Si(GeH₃)(OH)₂–GeH₃ with each etchant"], "structures_ang": {"the separate cluster": ["O -1.335 -1.035 1.150", "Si -0.541 0.064 0.185", "O -1.574 1.255 -0.349", "Ge 1.015 1.164 1.622", "Ge 0.428 -1.064 -1.697", "H -1.884 -1.717 0.731", "H -2.167 1.060 -1.092", "H 0.290 1.842 2.804", "H 2.030 0.153 2.190", "H 1.793 2.245 0.845", "H 1.190 -0.071 -2.600", "H 1.421 -2.152 -1.238", "H -0.665 -1.744 -2.552"], "the reactants' complex": ["O -0.090 0.998 -0.462", "Si -0.925 0.167 0.696", "O -0.512 -1.442 0.454", "Ge -0.201 0.841 2.884", "Ge -3.255 0.498 0.261", "F 3.272 -1.237 -0.987", "O 2.517 1.181 0.011", "O 1.133 -2.061 -1.643", "O -0.044 -0.059 -3.033", "H 0.895 1.109 -0.307", "H 2.332 -1.614 -1.283", "H -0.782 -0.087 3.972", "H 1.340 0.791 2.981", "H -0.654 2.283 3.195", "H -3.592 0.139 -1.202", "H -3.655 1.967 0.508", "H -4.107 -0.394 1.187", "H -0.892 -2.127 1.026", "H 2.875 0.318 -0.299", "H 2.622 1.165 0.976", "H 0.547 -1.963 -0.853", "H 0.760 -1.399 -2.286", "H -0.112 0.448 -2.191", "H 0.526 0.475 -3.607"], "saddle 1": ["O 1.764 1.893 0.662", "Si 0.413 0.849 0.919", "O 1.306 -0.587 0.726", "Ge -0.151 1.415 3.181", "Ge -0.846 1.745 -0.912", "F -1.164 -0.363 1.094", "O -1.688 -2.195 -0.543", "O 1.999 -1.113 -1.852", "O -0.355 -1.979 -2.547", "H 2.483 1.809 1.307", "H 0.794 -1.386 0.922", "H 0.869 2.366 3.861", "H -1.525 2.124 3.269", "H -0.258 0.165 4.091", "H -2.112 2.476 -0.396", "H -1.359 0.656 -1.884", "H -0.074 2.776 -1.774", "H -1.480 -3.039 -0.108", "H -1.012 -2.081 -1.525", "H -1.477 -1.455 0.124", "H 2.240 -0.282 -2.290", "H 1.847 -0.874 -0.902", "H 0.567 -1.616 -2.318", "H -0.781 -1.306 -3.106"], "intermediate 1": ["O -1.030 -1.236 0.422", "Si -0.956 -0.048 -0.827", "O 0.530 -0.774 -1.486", "Ge 0.204 2.005 -0.357", "Ge -2.260 -0.426 -2.815", "F -2.411 0.715 -0.116", "O 2.683 -1.025 0.039", "O 1.042 -1.389 1.938", "O 0.968 0.792 3.330", "H -1.821 -1.138 0.976", "H 3.136 -0.169 0.096", "H -0.017 2.462 1.114", "H -0.331 3.181 -1.214", "H 1.740 1.986 -0.569", "H -3.688 -0.952 -2.513", "H -2.465 0.888 -3.613", "H -1.627 -1.430 -3.815", "H 0.404 -1.638 -1.909", "H 1.932 -0.886 -0.615", "H 1.804 -1.245 1.247", "H 0.187 -1.378 1.369", "H 1.008 -0.550 2.520", "H 0.334 0.767 4.066", "H 0.634 1.485 2.733"], "saddle 2": ["O 1.261 0.616 -0.185", "Si -0.331 0.997 0.102", "O -1.312 -0.295 0.466", "Ge -0.835 3.110 1.060", "Ge 0.624 0.458 3.187", "F -0.784 1.151 -1.470", "O 2.010 -0.856 -2.335", "O -1.790 -2.238 -1.374", "O 0.277 -2.611 -2.736", "H 1.779 0.447 0.620", "H -1.233 -0.622 1.377", "H -1.465 4.080 0.028", "H 0.456 3.751 1.602", "H -1.827 2.930 2.223", "H 2.081 -0.060 3.580", "H 0.532 1.576 4.316", "H -0.171 -0.664 3.999", "H -1.654 -1.528 -0.696", "H 1.764 -0.292 -1.558", "H 2.073 -0.250 -3.091", "H -2.523 -1.932 -1.933", "H -0.588 -2.440 -2.155", "H 1.002 -1.860 -2.557", "H 0.656 -3.468 -2.471"], "intermediate 2": ["O -1.244 0.308 1.208", "Si -1.048 1.454 0.076", "O 0.053 1.048 -1.084", "Ge -3.172 2.061 -0.797", "Ge 0.146 -2.530 -1.426", "F -0.328 2.748 0.743", "O 2.759 0.852 -0.544", "O 0.804 -0.756 2.657", "O 2.319 -1.410 0.592", "H -0.490 -0.070 1.728", "H 1.210 -0.115 3.264", "H -3.013 3.232 -1.784", "H -4.120 2.482 0.340", "H -3.780 0.858 -1.541", "H -0.484 -1.311 -2.260", "H 0.343 -3.482 -2.680", "H -1.249 -3.120 -0.950", "H -0.084 0.196 -1.555", "H 1.826 1.075 -0.770", "H 2.561 -0.504 0.166", "H 0.528 -1.502 3.216", "H 1.787 -1.194 1.420", "H 3.052 1.548 0.065", "H 1.624 -1.867 -0.083"], "saddle 3": ["O -1.216 0.389 1.286", "Si -1.036 1.516 0.133", "O 0.051 1.091 -1.034", "Ge -3.172 2.104 -0.723", "Ge 0.069 -2.497 -1.328", "F -0.309 2.822 0.769", "O 2.762 0.871 -0.472", "O 0.835 -0.690 2.705", "O 2.284 -1.461 0.594", "H -0.455 0.006 1.794", "H 1.283 -0.044 3.276", "H -3.027 3.247 -1.745", "H -4.102 2.559 0.416", "H -3.793 0.883 -1.424", "H -0.555 -1.298 -2.180", "H 0.280 -3.496 -2.533", "H -1.298 -3.073 -0.782", "H -0.106 0.243 -1.502", "H 1.841 1.070 -0.759", "H 2.546 -0.576 0.166", "H 0.545 -1.401 3.301", "H 1.787 -1.217 1.428", "H 3.290 0.855 -1.285", "H 1.496 -1.905 -0.103"], "the products' complex": ["O -1.141 0.252 0.651", "Si -0.515 1.755 0.511", "O -0.737 2.294 -1.005", "Ge 1.720 1.950 1.313", "Ge 1.562 -1.880 -0.544", "F -1.416 2.759 1.426", "O -0.826 0.590 -3.040", "O -2.275 -1.113 -1.466", "O -0.467 -1.253 2.726", "H 1.345 -0.644 -1.430", "H -0.719 1.665 -1.785", "H 2.719 1.472 0.245", "H 1.920 1.109 2.588", "H 2.029 3.424 1.646", "H 2.693 -2.742 -1.137", "H 0.269 -2.709 -0.479", "H 1.959 -1.432 0.873", "H -3.223 -0.914 -1.496", "H 0.042 0.177 -3.172", "H -1.370 -0.103 -2.587", "H -1.945 -0.666 -0.653", "H -0.901 -0.324 1.434", "H -1.092 -1.978 2.882", "H 0.369 -1.691 2.497"]}, "notes_on_the_results": {"doubts": ["For saddle 2: the surface is so flat that the vibrations don't confirm it as a saddle."]}, "run_times": ["search by a learned potential (OrbMol-v2) plus a model of solvation (24 atoms): 908 s on 32 vCPUs (AMD EPYC).", "convergence of saddles, with the descents to their ends, by B3LYP-D4 in C-PCM water, in PySCF, 6 runs (24 atoms): 568 to 1,040 s each on 8 vCPUs (AMD EPYC).", "relaxation of the lowest candidates by B3LYP-D4 in C-PCM water, in PySCF, 4 runs (24 atoms): 343 to 432 s each on 8 vCPUs (AMD EPYC).", "vibrations by B3LYP-D4 in C-PCM water, in PySCF, 8 runs (13 to 24 atoms): 135 to 826 s each on 16 vCPUs (AMD EPYC, Intel Xeon).", "search by a learned potential (OrbMol-v2) plus a model of solvation, 2 runs (11 to 13 atoms): 92 to 238 s each on 16 vCPUs (AMD EPYC, Intel Xeon).", "relaxation of the lowest candidates by B3LYP-D4 in C-PCM water, in PySCF, 5 runs (2 to 13 atoms): 12 to 197 s each on 4 vCPUs (AMD EPYC, Intel Xeon).", "vibrations by B3LYP-D4 in C-PCM water, in PySCF, 4 runs (2 to 11 atoms): 7 to 152 s each on 4 vCPUs (AMD EPYC, Intel Xeon).", "search by a learned potential (OrbMol-v2) plus a model of solvation, 3 runs (2 to 10 atoms): 11 to 236 s each on 4 vCPUs (AMD EPYC).", "def2-TZVPD single points in PySCF, in four functionals in SMD water, and in ωB97M-V also in C-PCM and a vacuum, 12 runs (2 to 24 atoms): 11 to 732 s each on 4 vCPUs (AMD EPYC)."]}